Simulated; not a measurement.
{"formula": "MgAg3Sn2", "space_group": "Cmcm", "property": "plasma frequency and Fermi velocity", "method": {"name": "r²SCAN", "program": "The DFT code and BoltzTraP2 26.3.1", "known_error": "In our tests on 28 metals, its plasma frequencies missed the measured ones by 13% in the median and were mostly too high, most of all in the magnets Fe and FeSn, at 1.7 and 2.6 times the measured."}, "notes": ["BoltzTraP2 interpolated the bands from 960 irreducible k-points. The sums over the Fermi surface are at 300 K, without spin–orbit coupling. The plasma frequency is Drude's, unscreened. All electrons are taken to have one mean free path λ, which isn't calculated. Correlations that make electrons heavier are left out.", "The remaining notes are on the crystal's structure and ground state.", "r²SCAN puts grey tin, the reference for Sn, about 0.1 eV per atom too far below white tin, the metal (against the real difference in Mehl et al., arXiv:2010.07168). So a metal's formation energy can be about 0.1 eV too high for each Sn atom, as our fit to measured intermetallics also finds, with a wide scatter. That changes its energy above the hull only where elemental Sn is a competing phase."], "structure": {"cell": {"a": 10.259, "b": 8.819, "c": 5.639}, "sites": [["Mg", "4c", 0, 0.2798, 0.25], ["Ag", "4a", 0, 0, 0], ["Ag", "8e", 0.3449, 0, 0], ["Sn", "8g", 0.1662, 0.7876, 0.25]], "relaxed_in": "r²SCAN", "starting_structure": "a calculated one from the Alexandria database"}, "values": {"plasma_frequency_eV": 5.41, "rms_fermi_velocity_1e5_m_per_s": 8.59, "resistivity_times_mean_free_path_1e-16_ohm_m2": 15.3, "lowest_plasma_frequency_eV": 4.96, "highest_plasma_frequency_eV": 5.79, "resistivity_times_mean_free_path_along_best_axis_1e-16_ohm_m2": 13.4, "resistivity_times_mean_free_path_along_worst_axis_1e-16_ohm_m2": 18.9}, "ground_state": {"method": "r²SCAN", "program": "dft", "energy_above_hull_meV_per_atom": 118, "magnetic_order": "none"}, "notes_on_the_results": {"notes": ["The plasma frequency is 5.79 eV along a, 5.44 along c and 4.96 along b, with a root mean square of 5.41. On their own k-mesh, these sums have 0.32 states per eV and atom at the Fermi level.", "The resistivity times λ is 13.4 × 10⁻¹⁶ Ω m² along a, 14.6 along c and 18.9 along b, with a harmonic mean of 15.3."]}, "run_times": {"this_property": ["r²SCAN single point with band energies, 7 runs (12 atoms, 180 k-points): from 15 s (bands at 58 k-points) to 46 s (bands at 960 k-points) on 16 vCPUs (Intel Xeon), summing to 3.1 min.", "BoltzTraP2, band interpolation and Boltzmann transport, 4 runs (12 atoms): from 8 s (8 bands, 58 irreducible k-points) to 11 s (8 bands, 960 irreducible k-points) on 4 vCPUs (AMD EPYC), summing to 38 s.", "Together these used 53 vCPU-minutes."]}}